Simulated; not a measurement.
{"material": "amorphous SiO₂/largely crystalline HfO₂ with an oxide layer of 50% Nb and 50% Tm, at 10.9×10¹⁴ cations/cm²", "family": "thinner and thicker dipole layers between amorphous silica and largely crystalline hafnia", "design": {"dopant": "Nb", "codopant": "Tm", "share": 50, "cations": 12}, "added_cations_1e14_per_cm2": {"Nb": 5.44, "Tm": 5.44}, "method": "Learned potentials made this structure. NEP89 quenched the two films, and PET-MAD relaxed them, and then, with every mass set to 25 u, melted the middle of the stack at 5000 K, held it at 3200 K for 4.5 ps, cooled it to 1400 K in 9 ps and then to 100 K, and relaxed it. r²SCAN in our DFT code at 500 eV (PAW, Γ point, dipole correction) then relaxed it for up to 12 steps, towards 0.12 eV/Å. Atoms tagged 0 stayed where the potentials put them, and those tagged 2 moved as one body. The undoped stacks' and crystalline oxides' values were calculated beforehand in our DFT code, with the same PAW files. A threshold shift is the vacuum step of a blank, which is the same stack with a layer of HfO₂, less this stack's. The learned potential is poor for open 4f shells, so it melted Lu in place of Tm, and only the DFT relaxation tells the two apart. There Tm is trivalent, with its 4f electrons held in the core, so their levels are left out of the gap. The blank's layer has as many cations as this one. What HSE06 adds to the blank is taken from a blank with eight. No cell was tested for whether bonds still join the silica to the hafnia.", "check_against_measurements": "At this dose the method failed its check. With La, Al and Y, mean shifts from the blank were 0.37 V off, where predicting no shift gives 0.29, though the three came out in the measured order. From the stack with no layer, which wasn't the check's zero, they were 0.20 V off. The measured values were interpolated or scaled from other doses, and the other elements and quantities are unchecked at this one. No measured shift was compared for Nb. No measured shift was compared for Tm.", "limits": "There is no silicon channel, gate metal or fixed charge, and the layer was put at the interface by hand. The potentials have no explicit long-range electrostatics. PET-MAD's energies favour large dipoles more than r²SCAN's do, so it probably exaggerates differences between layers. The slab's free faces can set its gap. The melt's height is fixed by an assumed volume for each oxide, which the added thickness mostly repeats.", "note": "This is one small glass. Its step scatters from glass to glass by 0.6 to 1.2 V, depending on the layer, so only the mean of many is a prediction. A state's shares are as our DFT code divides it among the atoms, and another division would give other shares.", "caution": "Some of these results are doubtful; see the notes after them.", "zero_of_the_shifts": "The blank only adds HfO₂ to HfO₂, which should shift nothing, yet its vacuum step lies 0.41 ± 0.05 V from that of the stack with no layer, for an unknown cause. So the zero of these shifts is unsure by about that much, and those from the blank were mostly more negative than the measured ones. This layer's mean shift is negative from the blank and positive from the stack with no layer, so the calculation doesn't show which way it moves a threshold.", "threshold_shift_of_all_cells_V": {"mean": -0.107, "standard_error": 0.078, "cells": 128, "mean_from_the_stack_with_no_layer": 0.303}, "r2SCAN": {"vacuum_step_hafnia_less_silica_eV": -1.793, "slab_gap_eV": 2.866, "highest_filled_state_shares": {"Si": 0.03, "O": 0.95, "Hf": 0.0, "Nb": 0.01, "Tm": 0.01}, "lowest_empty_state_shares": {"Si": 0.0, "O": 0.32, "Hf": 0.02, "Nb": 0.65, "Tm": 0.01}, "threshold_shift_V": 0.067, "largest_force_left_eV_per_angstrom": 0.33, "dopants": {"Nb": {"effective_coordination_number": 4.86, "oxygen_bond_angstrom": 1.948, "share_of_its_oxygens_on_Si": 0.3, "share_of_its_oxygens_on_Hf": 0.37}, "Tm": {"effective_coordination_number": 5.86, "oxygen_bond_angstrom": 2.265, "share_of_its_oxygens_on_Si": 0.36, "share_of_its_oxygens_on_Hf": 0.48}}, "Si_O_Si_bridges": 40, "oxygens_on_one_Si": 16, "O_O_bonds": 0}, "structure_from_the_learned_potentials": {"cell_angstrom": [10.5, 10.5, 31.0], "elements": "Si Si O O O O Si Si O Si Si Si O O Si O O O O O Si Si Si O Si Si O O Si Si O Si O O O O O Si Si O O O O O O O O O O O Si O Si O O O Si O O O Si O O O O O O O O Si Si O O O O O O O O Hf Hf O Hf Hf O O Hf O O Hf Hf O O O Hf O O O O O O O Hf O O Hf Hf Hf Hf O O Hf Hf O O O Hf Hf O O O O O O Hf O O Hf Hf O O O O Hf O O Hf O O O Hf O Hf O Nb O O O O Tm O O O O O O O O Tm Tm Tm Nb O Tm Nb Nb O O O O O O O Tm Nb Nb O O O O", "tags": "010100010111011111010101011000001110111100011011101101011010000110011010122222112222222112211212121211111112222112212221112122121212211111221111111111111111111111111111111111111111", "positions_angstrom": [[0.085, 1.847, 6.355], [1.34, 8.519, 9.465], [5.733, 1.923, 9.017], [1.669, 1.082, 12.274], [9.48, 2.924, 5.724], [9.494, 8.159, 6.295], [8.336, 3.964, 6.35], [2.574, 10.3, 11.88], [6.788, 7.422, 6.065], [10.188, 4.409, 11.376], [6.878, 0.836, 9.513], [0.427, 6.595, 11.44], [6.843, 3.628, 5.776], [7.11, 7.188, 13.463], [5.643, 10.43, 12.204], [1.26, 7.229, 12.637], [8.299, 7.853, 15.576], [5.412, 8.83, 12.225], [8.656, 5.58, 6.246], [2.63, 7.216, 14.968], [0.212, 9.227, 6.646], [6.195, 7.41, 12.152], [4.4, 2.756, 8.622], [4.821, 4.617, 14.755], [8.275, 7.118, 6.727], [6.879, 8.138, 9.305], [1.111, 5.156, 10.99], [4.267, 8.167, 5.283], [3.259, 9.254, 6.034], [3.869, 7.798, 8.402], [1.657, 8.867, 5.922], [5.261, 3.991, 6.037], [0.548, 8.648, 14.8], [7.151, 7.55, 10.82], [2.158, 9.527, 10.49], [4.216, 2.88, 5.412], [4.1, 0.463, 11.819], [10.45, 4.019, 14.323], [1.763, 8.106, 13.877], [9.755, 3.5, 10.155], [1.594, 2.156, 5.806], [10.28, 0.24, 6.159], [2.362, 7.375, 8.83], [5.202, 7.956, 9.357], [9.47, 5.864, 11.705], [8.092, 7.309, 8.347], [8.342, 1.498, 9.303], [3.587, 3.136, 9.933], [3.008, 4.629, 13.088], [3.715, 9.208, 7.604], [4.642, 4.826, 13.074], [7.021, 9.754, 8.957], [5.203, 6.975, 5.962], [3.26, 9.894, 16.233], [8.313, 3.641, 7.931], [6.592, 0.557, 11.081], [7.524, 0.842, 14.606], [0.012, 2.103, 7.956], [0.242, 7.725, 10.324], [4.516, 6.73, 7.402], [3.172, 1.799, 6.083], [5.078, 5.465, 5.337], [3.427, 1.845, 7.694], [5.099, 6.21, 12.327], [10.198, 3.589, 12.756], [3.462, 0.288, 5.526], [4.916, 3.97, 7.649], [7.455, 10.31, 15.859], [9.048, 0.931, 14.097], [9.313, 2.744, 8.824], [6.954, 7.092, 15.064], [0.502, 9.185, 8.264], [5.336, 1.592, 19.631], [4.287, 4.42, 23.904], [1.81, 2.664, 25.662], [4.619, 6.169, 25.715], [9.869, 2.662, 25.716], [1.81, 6.167, 25.662], [9.579, 9.966, 17.596], [4.216, 9.19, 20.229], [3.176, 9.666, 24.189], [7.059, 9.668, 25.66], [5.764, 7.915, 25.29], [0.513, 4.411, 25.291], [4.287, 0.917, 23.905], [1.759, 7.917, 23.703], [0.512, 7.913, 25.29], [4.048, 5.126, 19.543], [2.709, 7.791, 20.036], [0.515, 0.912, 25.291], [8.427, 9.665, 24.188], [4.558, 8.614, 18.248], [3.441, 3.175, 16.57], [9.539, 0.914, 23.904], [2.255, 6.025, 18.768], [7.009, 7.913, 23.703], [0.387, 2.13, 21.706], [1.81, 9.664, 25.662], [8.322, 9.853, 22.116], [7.061, 6.168, 25.663], [0.39, 5.542, 14.685], [5.789, 9.985, 21.346], [3.747, 4.391, 21.317], [6.342, 3.442, 17.472], [5.67, 3.44, 21.488], [7.194, 8.197, 21.511], [7.466, 4.472, 21.464], [3.176, 6.168, 24.189], [5.762, 0.915, 25.291], [4.618, 9.665, 25.715], [7.057, 2.664, 25.66], [1.456, 7.601, 21.676], [6.345, 1.416, 21.488], [9.87, 6.163, 25.713], [1.759, 4.416, 23.705], [1.838, 4.514, 20.397], [8.426, 2.662, 24.19], [8.426, 6.163, 24.188], [4.616, 2.669, 25.717], [8.934, 4.938, 17.643], [3.123, 9.679, 22.014], [7.879, 6.3, 22.122], [9.537, 4.411, 23.905], [3.093, 2.514, 21.971], [3.176, 2.668, 24.188], [7.009, 0.915, 23.704], [8.189, 2.536, 22.112], [5.761, 4.417, 25.292], [8.894, 6.285, 19.212], [7.006, 4.417, 23.706], [3.766, 6.295, 17.301], [1.759, 0.918, 23.704], [9.537, 7.914, 23.901], [0.432, 4.3, 21.728], [2.856, 0.282, 19.586], [0.6, 9.549, 21.343], [2.007, 0.794, 21.385], [0.469, 6.799, 19.759], [4.288, 7.917, 23.902], [9.869, 9.663, 25.715], [9.389, 0.831, 21.263], [6.887, 2.298, 15.146], [0.4, 7.082, 16.188], [9.341, 4.542, 20.558], [6.503, 1.471, 18.214], [9.14, 3.608, 15.146], [9.692, 7.549, 17.688], [5.556, 7.779, 15.632], [3.922, 1.894, 14.237], [2.897, 1.249, 17.47], [7.279, 7.402, 18.008], [1.77, 7.989, 17.48], [5.088, 1.249, 16.939], [1.14, 2.527, 18.302], [5.235, 3.521, 12.382], [10.456, 0.596, 19.558], [8.627, 8.1, 20.14], [0.286, 6.174, 22.299], [2.583, 4.822, 15.371], [0.361, 8.884, 19.029], [5.51, 6.462, 18.689], [10.275, 1.463, 17.808], [6.88, 10.121, 18.29], [3.317, 2.753, 11.929], [8.024, 8.982, 17.171], [4.924, 2.699, 15.429], [1.281, 5.45, 17.115], [8.507, 2.156, 17.537], [2.538, 9.362, 13.212], [7.069, 5.372, 19.741], [0.916, 0.826, 16.426], [5.526, 7.6, 20.548], [1.166, 3.032, 14.748], [0.603, 0.931, 14.27], [3.824, 8.207, 16.537], [7.872, 4.04, 16.483], [7.788, 1.302, 20.088], [6.344, 0.353, 13.581], [7.105, 5.558, 15.63], [3.129, 6.139, 22.126]]}, "structure_after_r2SCAN": {"cell_angstrom": [10.5, 10.5, 31.0], "elements": "Si Si O O O O Si Si O Si Si Si O O Si O O O O O Si Si Si O Si Si O O Si Si O Si O O O O O Si Si O O O O O O O O O O O Si O Si O O O Si O O O Si O O O O O O O O Si Si O O O O O O O O Hf Hf O Hf Hf O O Hf O O Hf Hf O O O Hf O O O O O O O Hf O O Hf Hf Hf Hf O O Hf Hf O O O Hf Hf O O O O O O Hf O O Hf Hf O O O O Hf O O Hf O O O Hf O Hf O Nb O O O O Tm O O O O O O O O Tm Tm Tm Nb O Tm Nb Nb O O O O O O O Tm Nb Nb O O O O", "tags": "010100010111011111010101011000001110111100011011101101011010000110011010122222112222222112211212121211111112222112212221112122121212211111221111111111111111111111111111111111111111", "positions_angstrom": [[0.085, 1.847, 6.355], [1.341, 8.504, 9.439], [5.733, 1.923, 9.017], [1.734, 1.24, 11.996], [9.48, 2.924, 5.724], [9.494, 8.159, 6.295], [8.336, 3.964, 6.35], [2.648, 10.458, 11.65], [6.788, 7.422, 6.065], [10.074, 4.366, 11.473], [6.893, 0.825, 9.39], [0.452, 6.529, 11.434], [6.843, 3.628, 5.776], [7.42, 7.539, 13.33], [5.695, 10.537, 12.102], [1.322, 7.255, 12.557], [8.713, 7.809, 15.475], [5.451, 8.944, 12.264], [8.656, 5.58, 6.246], [2.919, 7.406, 14.675], [0.212, 9.227, 6.646], [6.399, 7.63, 12.093], [4.4, 2.756, 8.622], [5.104, 4.805, 14.628], [8.275, 7.118, 6.727], [6.89, 8.213, 9.211], [1.088, 5.004, 11.182], [4.267, 8.167, 5.283], [3.259, 9.254, 6.034], [3.869, 7.798, 8.402], [1.657, 8.867, 5.922], [5.261, 3.991, 6.037], [0.694, 8.74, 14.65], [7.281, 7.83, 10.746], [2.191, 9.568, 10.367], [4.216, 2.88, 5.412], [4.174, 0.566, 11.674], [10.689, 3.946, 14.332], [1.89, 8.209, 13.698], [9.697, 3.466, 10.213], [1.594, 2.156, 5.806], [10.28, 0.24, 6.159], [2.362, 7.375, 8.83], [5.221, 7.97, 9.346], [9.452, 5.883, 11.665], [8.092, 7.309, 8.347], [8.362, 1.47, 9.222], [3.606, 3.168, 9.936], [3.248, 4.991, 13.02], [3.715, 9.208, 7.604], [4.881, 4.996, 12.963], [6.979, 9.791, 8.727], [5.203, 6.975, 5.962], [3.528, 10.07, 15.851], [8.313, 3.641, 7.931], [6.694, 0.46, 10.945], [7.711, 0.956, 14.369], [0.012, 2.103, 7.956], [0.294, 7.634, 10.285], [4.516, 6.73, 7.402], [3.172, 1.799, 6.083], [5.078, 5.465, 5.337], [3.427, 1.845, 7.694], [5.463, 6.319, 12.238], [9.932, 3.636, 12.906], [3.462, 0.288, 5.526], [4.916, 3.97, 7.649], [7.605, 10.29, 15.512], [9.236, 0.946, 13.858], [9.313, 2.744, 8.824], [7.322, 7.153, 14.891], [0.502, 9.185, 8.264], [5.356, 1.701, 19.445], [4.386, 4.791, 23.639], [1.909, 3.035, 25.397], [4.718, 6.54, 25.451], [9.968, 3.033, 25.451], [1.909, 6.538, 25.398], [9.795, 10.32, 17.206], [4.389, 9.546, 19.928], [3.275, 10.037, 23.924], [7.158, 10.039, 25.395], [5.863, 8.286, 25.025], [0.612, 4.782, 25.026], [4.386, 1.288, 23.64], [1.858, 8.288, 23.438], [0.611, 8.284, 25.025], [4.208, 5.516, 19.334], [2.844, 8.204, 19.776], [0.614, 1.283, 25.027], [8.526, 10.036, 23.924], [4.696, 8.858, 17.95], [3.708, 3.403, 16.328], [9.638, 1.285, 23.639], [2.414, 6.392, 18.538], [7.108, 8.284, 23.438], [0.502, 2.47, 21.403], [1.909, 10.036, 25.397], [8.432, 10.23, 21.854], [7.16, 6.539, 25.398], [0.458, 5.526, 14.632], [5.901, 10.27, 21.174], [3.88, 4.755, 21.074], [6.526, 3.75, 17.229], [5.782, 3.758, 21.215], [7.273, 8.553, 21.276], [7.595, 4.8, 21.197], [3.274, 6.54, 23.924], [5.861, 1.286, 25.026], [4.717, 10.036, 25.451], [7.156, 3.036, 25.396], [1.56, 7.959, 21.397], [6.426, 1.727, 21.307], [9.969, 6.534, 25.449], [1.858, 4.787, 23.441], [1.971, 4.876, 20.141], [8.525, 3.034, 23.925], [8.525, 6.534, 23.924], [4.715, 3.04, 25.452], [9.045, 5.326, 17.39], [3.266, 10.088, 21.727], [7.968, 6.632, 21.871], [9.636, 4.782, 23.64], [3.195, 2.885, 21.704], [3.275, 3.039, 23.924], [7.108, 1.286, 23.44], [8.305, 2.879, 21.849], [5.86, 4.788, 25.027], [9.064, 6.668, 19.049], [7.105, 4.788, 23.441], [3.902, 6.478, 17.009], [1.858, 1.289, 23.439], [9.636, 8.285, 23.637], [0.584, 4.638, 21.487], [2.823, 0.488, 19.213], [0.725, 9.996, 21.022], [2.129, 1.144, 21.079], [0.654, 7.235, 19.556], [4.387, 8.288, 23.637], [9.968, 10.034, 25.45], [9.519, 1.164, 20.924], [7.214, 2.451, 14.958], [0.337, 7.199, 16.011], [9.493, 4.907, 20.343], [6.665, 1.718, 18.077], [9.855, 3.264, 15.613], [9.917, 7.96, 17.598], [5.917, 7.736, 15.562], [4.066, 2.005, 14.098], [3.104, 1.474, 17.126], [7.522, 7.68, 17.806], [1.972, 8.214, 17.166], [5.331, 1.487, 16.694], [1.357, 2.772, 17.931], [5.296, 3.605, 12.312], [10.452, 1.023, 19.158], [8.704, 8.419, 19.962], [0.421, 6.523, 22.05], [2.856, 5.103, 15.263], [0.786, 9.347, 18.673], [5.705, 6.736, 18.361], [10.449, 1.843, 17.339], [7.112, 10.404, 18.034], [3.226, 3.019, 11.969], [8.274, 9.231, 16.951], [5.176, 2.863, 15.156], [1.389, 5.711, 16.984], [8.543, 2.396, 17.531], [2.459, 9.58, 13.029], [7.216, 5.672, 19.483], [1.194, 1.003, 16.122], [5.663, 7.948, 20.218], [1.555, 3.104, 14.268], [0.81, 0.82, 14.013], [4.028, 8.388, 16.228], [8.131, 4.144, 16.336], [7.803, 1.631, 19.885], [6.435, 0.605, 13.412], [7.57, 5.528, 15.127], [3.235, 6.518, 21.863]]}, "notes_on_the_results": {"known_limit": "Where our DFT code holds a lanthanide's 4f shell in the core, it uses pslibrary's PAW files with an added f projector. That projector was set by agreement with VASP, so a repeat in VASP isn't wholly independent. "}, "run_times": ["melt and quench of 2 cells with the learned potential PET-MAD, 64 runs (180 atoms): 2,581 to 5,042 s each on 4 vCPUs (AMD EPYC, Intel Xeon).", "r²SCAN relaxation in our DFT code, 128 runs (180 atoms): 157 to 736 s each on 16 vCPUs (AMD EPYC, Intel Xeon).", "HSE06 single point in our DFT code, 4 runs (180 atoms): 952 to 1,019 s each on 16 vCPUs (AMD EPYC)."]}